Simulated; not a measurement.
{"formula": "BaLaSb2Se6", "space_group": "P2_1/c", "property": "band gap", "method": {"name": "HSE06, without phonons or spin–orbit coupling, but for the values that name the coupling", "program": "dft", "known_error": "In our tests on 150 semiconductors to which it gave 1 to 4 eV, HSE06 missed the measured gap by 0.3 eV on average, and was up to about 1 eV too narrow in ionic ones."}, "notes": ["HSE06's band edges were sought on its k-mesh, at points where the ground state's bands lie at or near their edges, and where its own levels pointed to a narrower gap. So a place that symmetry doesn't fix is usually taken from those bands, and is only rough.", "The change that spin–orbit coupling makes to the gap is from HSE06 made self-consistent with it.", "Coordinates of k are in the reciprocal axes of the conventional cell."], "values": {"band_gap_eV": 1.08, "gap_type": "indirect", "valence_top_at": "zone-boundary point k = (0.5, 0, 0)", "conduction_bottom_at": "near k = (0.01, 0.02, 0.46)", "least_direct_gap_eV": 1.6, "least_direct_gap_at": "near k = (0.02, 0, 0.43)", "band_gap_with_spin_orbit_eV": 1.05, "least_direct_gap_with_spin_orbit_eV": 1.56}, "structure": {"cell": {"a": 4.397, "b": 15.309, "c": 16.874, "beta": 92.68}, "sites": [["Ba", "4e", 0.2378, 0.2101, 0.3273], ["La", "4e", 0.2046, 0.1268, 0.5929], ["Sb", "4e", 0.202, 0.6304, 0.4732], ["Sb", "4e", 0.2303, 0.5263, 0.6967], ["Se", "4e", 0.1692, 0.5337, 0.2055], ["Se", "4e", 0.1943, 0.0875, 0.9104], ["Se", "4e", 0.2465, 0.1715, 0.1281], ["Se", "4e", 0.2686, 0.7086, 0.0226], ["Se", "4e", 0.2797, 0.6734, 0.7791], ["Se", "4e", 0.3269, 0.0137, 0.4418]], "relaxed_in": "r²SCAN+rVV10", "starting_structure": "a calculated one from the Materials Project"}, "ground_state": {"method": "r²SCAN+rVV10", "program": "dft", "energy_above_hull_meV_per_atom": 0, "band_gap_eV": 0.76, "band_gap_with_spin_orbit_eV": 0.74, "magnetic_order": "none"}, "run_times": {"this_property": ["HSE06 single point with band energies, 2 runs (40 atoms, 4 k-points): 50 s (bands at 3 k-points) and 1.7 min (bands at 10 k-points) on 32 vCPUs (AMD EPYC).", "HSE06+SOC single point with band energies (40 atoms, 4 k-points, bands at 3 k-points): 8.4 min on 32 vCPUs (AMD EPYC).", "Together these used 5.8 vCPU-hours."]}}